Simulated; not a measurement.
{"formula": "YZn3P3", "space_group": "P6_3/mmc", "property": "pair of antisites", "of": {"defect": "Y and Zn on each other's sites", "ends_as": "another defect, in which an exchanged atom lies far from the site that it was given", "charge": 0}, "method": {"name": "r²SCAN supercell, relaxed in a fixed cell", "program": "dft", "known_error": "It wasn't checked against measurement; in our tests larger cells changed it by up to 0.52 eV, and may change it by more where the two atoms aren't neighbours or leave their sites."}, "notes": ["Two nearby atoms of unlike elements, from among Y and Zn, were exchanged in a supercell of 98 atoms that repeats every 10.5 Å, and all atoms were relaxed in the fixed cell.", "Only the neutral defect was calculated, though in a crystal with a gap a charged one may cost less.", "An element's sites are numbered in the order in which the structure lists them."], "caution": "The crystal's structure or ground state is in some doubt; see the notes after the results.", "values": {"energy_to_exchange_two_nearby_atoms_eV": 2.06}, "structure": {"cell": {"a": 3.972, "c": 19.798}, "sites": [["Y", "2a", 0, 0, 0], ["Zn", "2c", "1/3", "2/3", 0.25], ["Zn", "4f", "1/3", "2/3", 0.629], ["P", "2d", "1/3", "2/3", 0.75], ["P", "4f", "1/3", "2/3", 0.0848]], "relaxed_in": "r²SCAN", "starting_structure": "a calculated one from the Materials Project"}, "ground_state": {"method": "r²SCAN", "program": "dft", "energy_above_hull_meV_per_atom": 0, "magnetic_order": "none"}, "notes_on_the_results": {"notes": ["The cheapest pair is Y–Zn2 (3.43 Å), whose exchange takes 2.06 eV.", "The exchanged Y ends 1.9 Å from the site that it was given, so the energy is that of what the swap turns into, and not of a plain pair of antisites. The distances that shorten by 0.4 Å or more, to under 3.6 Å, are 2 Y–Zn from 3.97 to 2.98 Å, 2 P–Y from 4.64 to 2.92 Å, 3 P–Zn from 2.84 to 2.41 Å, 2 Y–Zn from 3.97 to 3.28 Å, 1 Y–Zn from 5.17 to 3.36 Å, 1 P–Y from 4.67 to 3.22 Å and 7 more, which may include new bonds. In all, 3 Zn and 1 Y move by 0.6 to 1.9 Å.", "The crystal's gap in r²SCAN is 0.44 eV, and the swap leaves no level deep in it, and no free electrons or holes.", "A learned potential (PET-OMat) gave DFT its first guesses, and found no other low minimum by pushing the atoms around this pair, leaving aside any in which it goes back. Also relaxed: Y–Zn1 (5.45 Å), 0.30 eV higher.", "The remaining notes are on the crystal's structure and ground state.", "In r²SCAN, a gap as narrow as this crystal's is often half the real one, or less."]}, "run_times": {"this_property": ["The learned potential PET-OMat, relaxations of a supercell with an antisite pair (98 atoms, 2 defect positions): 98 s on 16 vCPUs (Intel Xeon).", "r²SCAN relaxation in a fixed cell, 3 runs (98 atoms, 12 k-points): from 77 s (7 steps) to 2.0 min (8 steps) on 16 vCPUs, summing to 5.1 min.", "r²SCAN single point, 7 runs: from 9 s (14 atoms, 168 k-points) to 3.6 min (98 atoms, 24 k-points) on 16 vCPUs, summing to 18 min.", "r²SCAN single point (14 atoms, 84 k-points): 27 s on 4 vCPUs (Intel Xeon).", "Together these used 6.5 vCPU-hours.", "Its runs, timed or not, include those on the perfect crystal."]}}